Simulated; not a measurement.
{"property": "formation energy and charge levels of a defect in a 2D semiconductor or insulator", "host": "monolayer WSi₂N₄ (MoSi₂N₄ type (α₁))", "formula": "WSi2N4", "defect": "an adatom of Ti", "symbol": "Ti_ad", "series": ["Adatoms on monolayer WSi₂N₄, with what is put in changing", "Monolayers with Ti as an adatom, with the host changing"], "method": "Plane-wave PAW DFT in our DFT code, on a free-standing monolayer that repeats only in its plane, with no symmetry and no vibrations. r²SCAN+rVV10 made 102 rough relaxations in a cell of 112 sites at one k-point, from different sites, remade bonds, random moves and net spins, and from the lowest neutral shapes among 120 relaxations in a learned potential. The search had no starts from the learned potential PET-MAD. In 3,051 other cases its starts gave a neutral form over 0.1 eV (4% of a typical gap) below the other first starts' in 1.0%, and such a form of another defect in 2.4%. That test covered only neutral states. r²SCAN+rVV10 relaxed the lowest few at each charge in the main cell of 252 sites at Γ, and HSE06, which has no dispersion here, relaxed the lowest few of those, and each charge's shape at the next. r²SCAN+rVV10 also tried HSE06's lowest. rev-vdW-DF2 relaxed only r²SCAN+rVV10's lowest, or failing that HSE06's. Each of these three functionals has its own lattice, which is held. Forces were brought under 0.025 eV/Å. The charges from −2 to +2 were tried. The screened hybrid is a single point on HSE06's structure. It is r²SCAN with a share of exact exchange that follows the sheet's calculated screening, from 11% at short range to 100% at long range. Spin–orbit coupling is only in the values that name it, which are single points with any moment along the normal. Each listed charge's lowest state in the main cell was tested by our DFT code's search for lower electronic states. A charged cell is corrected to a lone defect by our own form of the dielectric-slab correction (after Komsa and others, Phys. Rev. X 4, 031044), with r²SCAN+rVV10's static polarisabilities and the far atoms' potentials.", "lab_check_and_known_error": "This kind missed its lab check for levels, sites and ionisation energies, and passed it for the type of doping. The levels were measured by tunnelling in Mo and W dichalcogenides on substrates, while these sheets are free, and are themselves uncertain by 0.1 to 0.35 eV. With spin–orbit shifts added, HSE06's one-electron levels missed 21 measured depths by 0.30 eV on average (14% of the gap, against a mark of 10%), mostly by being shallower, and ordered 87% of clearly different pairs rightly. Its charge transition levels missed 12 by 0.29 eV (15%), the screened hybrid's by 0.27 (14%), and both ordered only 55% rightly. HSE06 had the measured type of doping in 24 of 26 cases, and the site, shape or spin in 10 of 14, some of them measured on thicker crystals, and two hosts' ionisation energies missed by 3% on average. Before doubtful measurements were set aside those were 25 of 29, 10 of 15 and, for three hosts, 6%. No formation energy was checked against a measurement. In r²SCAN+rVV10, and mostly in Mo and W dichalcogenides, a cell about twice as large moved formation energies and levels by 0.02 eV on average (under 1% of the mean energy or gap), though a shallow carrier's can move by 0.2. In that functional VASP repeated 49 formation energies to 0.02 eV on average (0.7% of their mean size), and 99 levels to under 0.01 eV (0.3% of the gap). In 59 cases from across this kind, a search with three times the starts found an HSE06 state that was over 0.1 eV lower (4% of a typical gap) at 10 of 195 charges, by up to 0.85 eV, though at none in a Mo or W dichalcogenide.", "definitions": "A defect counts as named while its guests stay near their sites and no other atom leaves its own by most of a bond. Other defects of the same atoms, such as swaps, weren't searched in full. Charge transition levels are thermodynamic, between the lowest shapes and spins found at each charge, and include the weakly screened energy of charging a sheet in vacuum. Of the band gaps, only the screened hybrid's and G₀W₀'s have that energy too, so a level just beyond another method's edge (a negative depth) can be inside a free sheet's gap. The screened hybrid's depths can be a few tenths of an eV too large, as its gap is mostly wider than G₀W₀'s and lacks spin–orbit coupling. A substrate or a dielectric would narrow the gap, and make donors and acceptors shallower. A carrier spreads over the cell if its mean weight on the outer half of the atoms is over 60% of that on all. A charge that is only such a carrier isn't counted, and a method that doesn't hold a charge has no value for its levels. A defect that is positive at mid-gap acts as a donor, and one that is negative as an acceptor, while a neutral one may still be a deep trap. There two charges are given where a level lies within 0.1 eV, and a neutral defect's spread carrier counts as given up. The screening length is 2π times the in-plane polarisability. One-electron levels are Kohn–Sham eigenvalues above that method's valence band, aligned by the far atoms with no charge correction. They're among the ten bands on either side of the last filled one, less those that spread over the cell. Without spin or spin–orbit coupling each holds two electrons. HSE06's solid reservoirs have r²SCAN+rVV10's cells, which are scaled to its own minimum unless they hold layers, chains or molecules. In a limit that is rich in one of the host's elements, the monolayer sets the other's, and no further compound is considered. A method in which the monolayer is unstable against its elements has no such limits. Heights count from the bent sheet, and nearest atoms are in Å from the defect's middle, with z along the normal. Moments are Hirshfeld's. A small v is a vacancy.", "notes": ["In HSE06 the level to the charge +2 lies well inside the valence band, and isn't listed.", "At the charge -1, r²SCAN+rVV10 didn't hold a further electron at the defect.", "In r²SCAN+rVV10 the level to the charge -2 lies well inside the conduction band, and isn't listed."], "host_values": {"lattice_constants_Å": {"HSE06": [2.889], "r²SCAN+rVV10": [2.892], "rev-vdW-DF2": [2.907]}, "bonds_in_HSE06_Å": {"Si–N": [1.73, 1.74], "W–N": [2.08]}, "band_gap_eV": {"HSE06": 2.64, "screened hybrid": 3.26, "r²SCAN+rVV10": 2.24, "rev-vdW-DF2": 2.08, "r²SCAN+rVV10 with spin–orbit coupling": 2.23, "G₀W₀ from r²SCAN, on HSE06's structure": 3.07}, "valence_band_from_the_vacuum_eV": {"HSE06": -5.48, "screened hybrid": -5.79, "r²SCAN+rVV10": -5.22, "rev-vdW-DF2": -5.35, "r²SCAN+rVV10 with spin–orbit coupling": -5.22}, "static_screening_length_in_r²SCAN+rVV10_Å": 46.8, "formation_energy_eV_per_formula_unit": {"HSE06": -7.08, "r²SCAN+rVV10": -7.95, "rev-vdW-DF2": -7.24}}, "formation_energy_when_neutral_eV": {"from hcp Ti": {"HSE06": 3.83, "r²SCAN+rVV10": 4.09, "rev-vdW-DF2": 4.47}}, "energy_released_as_the_free_neutral_atom_joins_the_sheet_eV": {"HSE06": 0.26, "r²SCAN+rVV10": 0.79, "rev-vdW-DF2": 0.93}, "charge_with_the_Fermi_level_at_mid_gap": {"HSE06": "+1", "screened hybrid": "+1", "r²SCAN+rVV10": "+1", "rev-vdW-DF2": "+1 or 0"}, "charges_stable_within_the_gap": {"HSE06": [1, 0], "screened hybrid": [1, 0]}, "charge_transition_levels": [{"transition": "(+1/0)", "from_the_vacuum_eV": {"HSE06": -3.74, "screened hybrid": -3.85, "r²SCAN+rVV10": -3.98, "rev-vdW-DF2": -4.22, "r²SCAN+rVV10 with spin–orbit coupling": -3.98}, "above_the_valence_band_eV": {"HSE06": 1.75, "screened hybrid": 1.94, "r²SCAN+rVV10": 1.24, "rev-vdW-DF2": 1.13, "r²SCAN+rVV10 with spin–orbit coupling": 1.24}, "below_the_conduction_band_eV": {"HSE06": 0.89, "screened hybrid": 1.32, "r²SCAN+rVV10": 1.0, "rev-vdW-DF2": 0.95, "r²SCAN+rVV10 with spin–orbit coupling": 0.99}}], "agreement_of_the_methods": "HSE06, r²SCAN+rVV10 and rev-vdW-DF2 agree on the sign of the formation energy from the elements, and span 0.64 eV, or 14% of the largest. HSE06, screened hybrid, r²SCAN+rVV10 and rev-vdW-DF2 agree on its charge at mid-gap, though a level lies close to there. From the vacuum, the 4 functionals' (+1/0) levels span 0.48 eV, or 18% of HSE06's gap.", "states": [{"charge": 1, "method": "HSE06", "net_spin_μB": 3, "structure": "One Ti lies 1.78 Å beyond the sheet's outer plane of atoms, in line with a site of W along the normal, with 3 N at 2.40 Å and 3 Si at 2.87 Å.", "largest_moments_μB": ["Ti 2.61", "Si 0.06", "Si 0.06", "Si 0.06"], "Bader_charges_e": ["Ti +1.01"], "one_electron_levels_in_the_gap_eV": {"HSE06": ["0.32: up, filled, 87% on Ti, 10% on N", "0.36 (×2): up, filled, 85% on Ti, 9% on N, 5% on Si", "2.26: up, empty, 81% on Ti, 15% on N"], "r²SCAN+rVV10 with spin–orbit coupling": ["0.52 (×2): filled", "0.59: filled", "1.76: empty"]}, "charge_correction_eV": 1.43, "nearest_atoms": ["Ti 0.00 0.00 5.24", "N 1.42 0.82 3.49", "N -1.43 0.82 3.49", "N 0.00 -1.65 3.49", "Si 0.00 1.69 2.92", "Si 1.47 -0.85 2.92", "Si -1.47 -0.85 2.92"], "next_states_found": [{"higher_by_eV": {"HSE06": 0.23}, "net_spin_μB": 3, "structure": "One Ti lies 1.91 Å beyond the sheet's outer plane of atoms, in line with a site of Si along the normal, with 3 N at 2.49 (×2) and 2.50 Å and 1 Si at 2.52 Å."}]}, {"charge": 0, "method": "HSE06", "net_spin_μB": 4, "structure": "One Ti lies 1.90 Å beyond the sheet's outer plane of atoms, in line with a site of W along the normal, with 3 N at 2.51 (×2) and 2.55 Å and 3 Si at 2.92 and 2.95 (×2) Å.", "largest_moments_μB": ["Ti 3.28", "Si 0.09", "Si 0.09", "Si 0.09", "N 0.06", "N 0.06", "N 0.06"], "Bader_charges_e": ["Ti +0.36"], "one_electron_levels_in_the_gap_eV": {"HSE06": ["1.40: up, filled, 88% on Ti, 9% on N", "1.55 (×2): up, filled, 80% on Ti, 12% on N, 8% on Si", "2.32: up, filled, 80% on Ti, 15% on N"], "r²SCAN+rVV10 with spin–orbit coupling": ["1.52 (×3): filled", "2.00: filled"]}, "nearest_atoms": ["Ti 0.00 0.00 5.38", "N -1.43 0.80 3.48", "N 1.46 0.80 3.48", "N 0.01 -1.70 3.48", "Si 0.01 1.65 2.97", "Si -1.45 -0.88 2.97", "Si 1.47 -0.88 2.97"]}], "lowest_neutral_shapes_of_the_search": [{"method": "r²SCAN+rVV10, roughly, in the small cell", "above_the_lowest_eV": 0.0, "net_spin_μB": 4, "structure": "One Ti lies 1.90 Å beyond the sheet's outer plane of atoms, in line with a site of W along the normal, with 3 N at 2.50 (×2) and 2.55 Å and 3 Si at 2.89 and 2.95 (×2) Å."}, {"method": "r²SCAN+rVV10, roughly, in the small cell", "above_the_lowest_eV": 1.91, "net_spin_μB": 0, "structure": "One Ti lies 1.52 Å beyond the sheet's outer plane of atoms, in line with a site of W along the normal, with 3 N at 2.22 and 2.34 (×2) Å and 3 Si at 2.52 (×2) and 2.83 Å."}], "run_times": ["r²SCAN+rVV10 single point in our DFT code (112 atoms): 21 s on 4 vCPUs (AMD EPYC).", "r²SCAN+rVV10 rough relaxations of the search, up to eight in turn, in our DFT code, 19 runs (113 atoms): 318 to 19,078 s each on 4 vCPUs (AMD EPYC 9755).", "relaxations with a learned potential, and not DFT (113 atoms): 5 s on one shared H100.", "r²SCAN+rVV10 single point in our DFT code, 5 runs (252 to 253 atoms): 49 to 266 s each on 16 vCPUs (AMD EPYC, AMD EPYC 9755, Intel Xeon 6975P-C).", "r²SCAN+rVV10 relaxation in our DFT code, 8 runs (253 atoms): 342 to 873 s each on 16 vCPUs (AMD EPYC 9755).", "HSE06 single point in our DFT code (252 atoms): 15 s on one H200.", "HSE06 relaxation in our DFT code, 8 runs (253 atoms): 26 to 47 s each on one H100.", "r²SCAN+rVV10 relaxation in our DFT code, in which at least one calculation stopped for want of memory, 2 runs (253 atoms): 5,380 to 6,226 s each on 16 vCPUs (AMD EPYC 9755).", "r²SCAN+rVV10 relaxation in our DFT code, 2 runs (253 atoms): 81 to 198 s each on one H100.", "HSE06 search for a lower electronic state in our DFT code, 3 runs (253 atoms): 61 to 76 s each on one H100.", "r²SCAN+rVV10 search for a lower electronic state in our DFT code, 3 runs (253 atoms): 497 to 942 s each on 16 vCPUs (AMD EPYC 9755, Intel Xeon 6975P-C).", "screened hybrid single point in our DFT code (252 atoms): 31 s on one H200.", "screened hybrid single point with a search for a lower electronic state in our DFT code, 3 runs (253 atoms): 152 to 183 s each on one H100.", "rev-vdW-DF2 single point in our DFT code (252 atoms): 57 s on 16 vCPUs (AMD EPYC).", "rev-vdW-DF2 relaxation with a search for a lower electronic state in our DFT code, 3 runs (253 atoms): 349 to 769 s each on 16 vCPUs (AMD EPYC 9755, Intel Xeon 6975P-C, Intel Xeon Platinum 8259CL).", "r²SCAN+rVV10 spin–orbit single point in our DFT code (252 atoms): 18 s on one H200.", "r²SCAN+rVV10 spin–orbit single point with a search for a lower electronic state in our DFT code, 3 runs (253 atoms): 47 to 59 s each on one H100."]}